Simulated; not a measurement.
{"property": "migration barrier of a dopant or an impurity", "host": "TaC", "host_structure": "rock-salt", "guest": "N", "defect": "N on a site of C, paired with a vacancy of C", "definition": "The highest point of the lowest path that was found on which the guest can travel without end in at least one direction, counted from the defect's lowest form (a form is a relaxed local minimum). As for diffusion in equilibrium, the path needn't pass through that form, though a guest that starts there has to get out of it first. Only paths on which the vacancy stays within 4.5 Å of the guest's site count, so the path has any way that the vacancy needs round the guest as well as their exchange. At most one host atom may be on a site of another element, and it has to stay near the guest. It leaves out the energy to form the vacancy.", "method": "Plane-wave PAW DFT in our DFT code, on the host's r²SCAN lattice, with the supercell fixed and all atoms free. Forms were relaxed from many starts and joined by climbing-image elastic bands, in r²SCAN at 420 eV, in 128 sites with 2×2×2 k-points. In all it took 34 relaxations and 39 bands in r²SCAN. r²SCAN's barrier is from single points on the deciding structures, at 520 eV with 4×4×4 k-points. It has no spin polarisation. There is no zero-point, thermal, spin–orbit or added dispersion term.", "known_errors": "r²SCAN missed 10 measured activation energies of solutes in Cu and Al by 0.23 eV on average (at worst 0.56 too low). No other host was checked. The search can miss a lower form or path. A second one, with other random starts and twice the effort, moved 3 of 97 barriers by over 0.1 eV. VASP, on the same structures, came within 0.02 eV of 18 r²SCAN barriers of closed-shell defects in hosts with a gap, on average, and 0.11 at worst.", "migration_barrier_eV": {"r2SCAN": 3.59}, "r2SCAN_barrier_is_for_travel": "in all three dimensions", "highest_hop_in_which_the_guest_moves": {"top_over_the_lowest_form_eV": {"r2SCAN": 2.55}, "top_over_its_own_lower_end_in_r2SCAN_as_relaxed_eV": 2.52}, "directions": {"about": "These are r²SCAN's as relaxed, and those by extent count from form A. Directions and planes are in the conventional cell, and stand for their equivalents, which together may span more dimensions than one path does. All but the lowest had a lighter search, and so are upper bounds.", "r2SCAN_barriers_by_extent_of_travel_eV": {"in all three dimensions": 3.61}}, "path": {"about": "Structures and energies here are r²SCAN's as relaxed, before the final single points, and energies count from form A. A letter stands for all of a form's copies by symmetry, and a hop may be taken either way. Up to five of the lowest forms are listed, with those on the path. Other atoms than those named may lie well off their sites.", "forms": {"A": {"r2SCAN_energy_eV": 0.0, "is": "N on a site of C, with a site of C empty 3.2 Å from its own. Nearest to the guest are 6 Ta at 2.26 to 2.31 Å."}, "B": {"r2SCAN_energy_eV": 0.13, "is": "N on a site of C, with a site of C empty 4.5 Å from its own. Nearest to the guest are 6 Ta at 2.17 to 2.32 Å."}, "C": {"r2SCAN_energy_eV": 2.22, "is": "N between the sites, which leaves two sites empty, 3.2 Å apart. Nearest to the guest are 4 Ta at 1.94 to 2.09 Å and 2 C at 2.35 Å."}, "D": {"r2SCAN_energy_eV": 3.3, "is": "N between the sites, which leaves two sites empty, 3.2 Å apart. Nearest to the guest are 1 C at 1.55 Å and 3 Ta at 1.98 to 2.08 Å."}, "E": {"r2SCAN_energy_eV": 3.42, "is": "N on a site of C, with a site of C empty 3.2 Å from its own. Nearest to the guest are 6 Ta at 2.08 to 2.33 Å."}, "F": {"r2SCAN_energy_eV": 3.47, "is": "N 0.3 Å from a site of C, with a site of C empty 3.2 Å from its own. Nearest to the guest are 3 Ta at 2.11 to 2.14 Å, 3 Ta at 2.42 to 2.52 Å and 1 C at 2.43 Å."}}, "hops": [{"hop": 1, "between": ["A", "F"], "largest_moves": "C by 1.8 Å", "r2SCAN_energies_along_it_eV": [0.0, 0.53, 1.88, 3.13, 3.61, 3.47], "is_the_highest": true}, {"hop": 2, "between": ["A", "C"], "largest_moves": "N by 1.7 Å", "r2SCAN_energies_along_it_eV": [0.0, 0.63, 1.75, 2.52, 2.32, 2.22]}], "a_sequence_of_hops_that_repeats": [1, 1, 2, 2], "at_the_highest_saddle": "Nearest to the guest are 6 Ta at 2.15 to 2.47 Å and 1 C at 2.53 Å."}, "r2SCAN_as_relaxed_by_sites_in_the_supercell_eV": {"128": 3.61}, "structures": {"about": "The cells are the host's r²SCAN ones. The atoms are those within 4.5 Å of the guest, in Å from it, as r²SCAN relaxed them. The saddle needn't lie beside the lowest form.", "space_group": "Fm-3m (225)", "conventional_cell_ang": [[4.462, 0.0, 0.0], [0.0, 4.462, 0.0], [0.0, 0.0, 4.462]], "supercell_ang": [[0.0, 8.924, 8.924], [8.924, 0.0, 8.924], [8.924, 8.924, 0.0]], "lowest_form": ["N 0.00 0.00 0.00", "Ta 2.26 -0.07 0.00", "Ta -0.06 2.26 0.00", "Ta -2.26 0.00 0.01", "Ta 0.00 -2.26 0.01", "Ta 0.02 0.01 -2.30", "Ta 0.01 0.01 2.31", "C 2.22 0.01 -2.21", "C 0.01 2.22 -2.21", "C -2.22 0.00 -2.22", "C 0.00 -2.22 -2.22", "C -2.22 -2.22 0.00", "C -2.22 2.23 0.00", "C 2.23 0.01 2.22", "C 2.23 -2.22 0.00", "C 0.01 2.23 2.22", "C -2.22 0.00 2.23", "C 0.00 -2.22 2.23", "Ta 2.22 -2.21 -2.22", "Ta -2.21 2.23 -2.22", "Ta -2.21 2.22 2.23", "Ta 2.22 -2.21 2.23", "Ta -2.22 -2.22 -2.23", "Ta -2.22 -2.22 2.24", "Ta 2.23 2.23 -2.30", "Ta 2.23 2.23 2.31", "C 0.00 -4.45 0.00", "C -4.45 0.00 0.00", "C 4.45 0.01 0.01", "C 0.01 4.45 0.00", "C 0.00 0.00 -4.46", "C 0.00 0.00 4.47"], "highest_saddle": ["N 0.00 0.00 0.00", "Ta -2.14 0.12 0.13", "Ta 0.15 -2.15 0.14", "Ta 0.15 0.12 -2.16", "Ta 0.27 2.28 0.21", "Ta 0.16 0.10 2.43", "Ta 2.47 -0.03 -0.04", "C 1.78 0.98 1.50", "C -2.08 0.11 -2.10", "C -2.08 -2.12 0.13", "C 0.14 -2.13 -2.11", "C -2.02 2.33 0.14", "C 0.16 2.32 -2.07", "C -2.07 0.11 2.36", "C 0.16 -2.11 2.36", "C 2.38 -2.15 0.12", "C 2.39 0.09 -2.17", "C 0.08 2.41 2.44", "Ta -2.07 -2.12 -2.10", "Ta -2.04 2.33 -2.06", "Ta -2.06 -2.11 2.36", "Ta 2.36 -2.14 -2.12", "Ta -2.09 2.33 2.35", "Ta 2.38 2.33 -2.16", "Ta 2.38 -2.20 2.37", "C -4.31 0.10 0.12", "Ta 2.46 2.51 2.54", "C 0.14 0.11 -4.34", "C 0.15 -4.36 0.14"]}, "warnings_in_any_run_including_those_set_aside": {"cutoff_below_recommended": "The cutoff of 420 eV is below the recommended 500 eV.", "neb_end_point": "The last end point has a residual force of 0.155 eV/Å, so the barrier from this end point is underestimated.", "barrier_in_doubt": "The path is highest at an end point, so it has no barrier, to the accuracy of force_tolerance."}, "run_times": ["a stretch of the search, which is many r²SCAN relaxations and elastic bands, in our DFT code, 6 runs (127 atoms): 776 to 6,392 s each on 16 vCPUs (AMD EPYC).", "r²SCAN single point, at the higher cutoff and on the finer mesh, in our DFT code, 4 runs (127 atoms): 342 to 396 s each on 16 vCPUs (AMD EPYC)."]}